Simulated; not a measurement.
{"formula": "La2MgRh3Sb4", "space_group": "P-4m2", "property": "Bader charges", "method": {"name": "r²SCAN, with Bader's analysis of the density", "program": "our DFT code", "known_error": "In our tests on over 100 crystals, our DFT code's and VASP's mean charges of an element differed by 0.01 e in the median, and by about 0.3 e at most, in perchlorates, where our DFT code's match a calculation with all the electrons."}, "notes": ["Sites are numbered by element in the order of the structure's list, and are given only where an element's atoms differ by 0.05 e or more.", "A Bader charge is not an oxidation state: in a salt it's usually smaller, and in an alloy it also counts how the atoms share the space.", "Our own script averages the atoms' charges, and gives any maximum of the density on a bond between two like atoms of a non-metal or metalloid to those atoms.", "Electrons between the atoms, as in an electride, count as an atom's unless the density has a maximum there.", "The values leave out spin–orbit coupling."], "structure": {"cell": {"a": 4.559, "c": 10.922}, "sites": [["La", "2g", 0, 0.5, 0.2597], ["Mg", "1a", 0, 0, 0], ["Rh", "1b", 0.5, 0.5, 0], ["Rh", "2g", 0, 0.5, 0.6163], ["Sb", "1c", 0.5, 0.5, 0.5], ["Sb", "1d", 0, 0, 0.5], ["Sb", "2g", 0, 0.5, 0.856]], "relaxed_in": "r²SCAN", "starting_structure": "a calculated one from the Alexandria database"}, "values": {"mean_charges_e": {"La": 1.57, "Mg": 1.57, "Rh": -0.95, "Sb": -0.47}, "charges_of_unlike_sites_e": {"Sb1": 0.11, "Sb2": 0.1, "Sb3": -1.03}, "mean_basin_volumes_Å3": {"La": 23.3, "Mg": 6.4, "Rh": 22.4, "Sb": 26.7}}, "ground_state": {"method": "r²SCAN", "program": "our DFT code", "energy_above_hull_meV_per_atom": 69, "magnetic_order": "none"}, "run_times": {"this_property": ["Our DFT code, r²SCAN single point with Bader charges (10 atoms, 384 k-points): 42 s on 4 vCPUs (AMD EPYC)."]}}